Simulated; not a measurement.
{"formula": "Ag2HgGeTe2S2", "space_group": "C2", "property": "effective masses", "method": {"name": "r²SCAN+rVV10 without spin–orbit coupling or phonons, as the bare bands' conductivity masses, averaged over each edge's carriers at 300 K", "program": "The DFT code and BoltzTraP2 26.3.1"}, "notes": ["A carrier's mass is the harmonic mean over directions.", "The distance to the next band is the least at one k-point, among the states within 0.1 eV of the edge.", "Spin–orbit coupling on its heavy atoms can change the masses markedly.", "Coordinates of k are in the reciprocal axes of the conventional cell.", "The remaining notes are on the crystal's structure and ground state.", "The ground state's two gaps alone don't show whether spin–orbit coupling has inverted the bands.", "r²SCAN+rVV10 puts Cu's and Ag's filled d levels too high, so such a compound's gap is typically 0.6 to 1.1 eV too narrow, and can close.", "With spin–orbit coupling a gap in r²SCAN+rVV10 is usually too narrow, unless the bands are inverted, so it needn't be nearer the real one than the gap without."], "caution": "Some of these results are doubtful; see the notes after them.", "values": {"electron_mass_mₑ": 0.12, "electron_masses_by_direction_mₑ": {"along b": 0.1, "at 33° from the normal to the ab plane": 0.11, "at 33° from a": 0.16}, "electron_density_of_states_mass_mₑ": 0.11, "effective_density_of_conduction_states_at_300_K_per_cm3": 9.3e+17, "conduction_bottom_at": "Γ", "distance_to_the_next_conduction_band_eV": 1.64, "hole_mass_mₑ": 0.92, "hole_masses_by_direction_mₑ": {"along b": 0.77, "at 30° from the normal to the bc plane": 0.8, "at 30° from c": 1.4}, "hole_density_of_states_mass_mₑ": 2.4, "effective_density_of_valence_states_at_300_K_per_cm3": 9.3e+19, "valence_top_at": "near k = (0.08, 0, −0.01)", "distance_to_the_next_valence_band_eV": 0.01}, "structure": {"cell": {"a": 13.286, "b": 5.929, "c": 5.912, "beta": 114.69}, "sites": [["Ag", "4c", 0.245, 0, 0.3191], ["Hg", "2a", 0, 0.4226, 0], ["Ge", "2b", 0, 0.9197, 0.5], ["Te", "4c", 0.139, 0.1829, 0.8427], ["S", "4c", 0.1063, 0.7268, 0.3582]], "relaxed_in": "r²SCAN+rVV10", "starting_structure": "a calculated one from the Open Quantum Materials Database"}, "ground_state": {"method": "r²SCAN+rVV10", "program": "dft", "energy_above_hull_meV_per_atom": 47, "magnetic_order": "none"}, "notes_on_the_results": {"notes": ["The gap of these bands, 0.41 eV, is well under HSE06's with spin–orbit coupling, 0.72, so a light band's mass is probably too light."], "on_the_method": {"known_error": "These bands' gap is far from HSE06's, which our tests don't cover, and a light band's mass can then be off by a factor of two or more."}}, "run_times": {"this_property": ["r²SCAN+rVV10 single point with band energies, 5 runs (8 atoms, 120 k-points): from 9 s (bands at 72 k-points) to 20 s (bands at 295 k-points) on 16 vCPUs (AMD EPYC), summing to 81 s.", "r²SCAN+rVV10 single point with band energies, 2 runs (8 atoms, 120 k-points): 12 s (bands at 1 k-point) and 13 s (bands at 5 k-points) on 4 vCPUs (AMD EPYC).", "BoltzTraP2, band interpolation and Boltzmann transport (8 atoms, 4 bands, 590 irreducible k-points): 24 s on 4 vCPUs (AMD EPYC).", "Together these used 25 vCPU-minutes."]}}